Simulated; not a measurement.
{"formula": "ZrCo3Si2", "space_group": "C2/m", "property": "Bader charges", "method": {"name": "r²SCAN, with Bader's analysis of the density", "program": "our DFT code", "known_error": "In our tests on over 100 crystals, our DFT code's and VASP's mean charges of an element differed by 0.01 e in the median, and by about 0.3 e at most, in perchlorates, where our DFT code's match a calculation with all the electrons."}, "notes": ["Sites are numbered by element in the order of the structure's list, and are given only where an element's atoms differ by 0.05 e or more.", "A Bader charge is not an oxidation state: in a salt it's usually smaller, and in an alloy it also counts how the atoms share the space.", "Our own script averages the atoms' charges, and gives any maximum of the density on a bond between two like atoms of a non-metal or metalloid to those atoms.", "Electrons between the atoms, as in an electride, count as an atom's unless the density has a maximum there.", "The remaining notes are on the crystal's structure and ground state.", "r²SCAN puts the magnetic metals Cr, Fe and Co too low in energy beside many of their compounds, so one that has been made can seem unstable, most of all where that element is among its competing phases.", "r²SCAN can give a metal moments that are too large, or that the real one lacks, and can choose the wrong order."], "caution": "The crystal's structure or ground state is in some doubt; see the notes after the results.", "values": {"mean_charges_e": {"Zr": 1.72, "Co": -0.58, "Si": 0.0}, "charges_of_unlike_sites_e": {"Co1": -0.63, "Co2": -0.54, "Co3": -0.65, "Co4": -0.55, "Co5": -0.54, "Si1": -0.07, "Si2": 0.26, "Si3": -0.18}, "mean_basin_volumes_Å3": {"Zr": 13.2, "Co": 12.7, "Si": 12.8}}, "structure": {"cell": {"a": 14.822, "b": 3.672, "c": 8.925, "beta": 108.1}, "sites": [["Zr", "2a", 0, 0, 0], ["Zr", "4i", 0.1548, 0, 0.6933], ["Co", "2d", 0, 0.5, 0.5], ["Co", "4i", 0.046, 0, 0.3343], ["Co", "4i", 0.2145, 0, 0.3939], ["Co", "4i", 0.3213, 0, 0.0283], ["Co", "4i", 0.3788, 0, 0.8046], ["Si", "4i", 0.2014, 0, 0.1358], ["Si", "4i", 0.3615, 0, 0.548], ["Si", "4i", 0.4644, 0, 0.2236]], "relaxed_in": "r²SCAN", "starting_structure": "a calculated one from the Alexandria database"}, "ground_state": {"method": "r²SCAN", "program": "our DFT code", "energy_above_hull_meV_per_atom": 27, "magnetic_order": "antiferromagnetic"}, "notes_on_the_results": {"notes": ["The remaining notes are on the crystal's structure and ground state.", "In its magnetic order, a distortion shifts atoms by up to 0.01 Å, which is averaged out in the structure that is given."]}, "run_times": {"this_property": ["Our DFT code, r²SCAN single point with Bader charges (36 atoms, 240 k-points, spin-polarised): 11 min on 16 vCPUs (AMD EPYC)."]}}